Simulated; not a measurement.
{"formula": "BaMg6Sn2", "space_group": "P4/mmm", "property": "Mössbauer parameters", "of": {"nucleus": "119Sn"}, "method": {"name": "r²SCAN", "program": "dft", "known_error": "In our tests its isomer shifts missed 27 measured ones by 0.12 mm/s on average, and its splittings were typically a quarter off, and too large for tin(II)."}, "notes": ["The parameters are for atoms at rest. Velocities are for the γ ray of 23.87 keV. The splitting has the sign of eQVzz, for the excited level's tabulated quadrupole moment Q of −132 mb (Stone, IAEA, INDC(NDS)-0833, 2021).", "The isomer shift is against CaSnO₃ or SnO₂, from the density at the nucleus by a straight line that is fitted to the measured shifts of 27 sites. How well it ranks similar crystals hasn't been tested.", "Spin–orbit coupling is left out, which can move the gradients at and beside Sn. In our tests it moved some heavy elements' by next to nothing, and Bi's in Bi₂Se₃ by over half."], "values": {"sites": {"Sn": {"isomer_shift_mm_per_s": 2.08, "quadrupole_splitting_mm_per_s": -1.49, "Vzz_1e21_V_per_m2": 18.0, "asymmetry": 0, "Vzz_axis": "along c (towards a neighbouring Sn)"}}}, "structure": {"cell": {"a": 4.76, "c": 10.583}, "sites": [["Ba", "1a", 0, 0, 0], ["Mg", "1b", 0, 0, 0.5], ["Mg", "1d", 0.5, 0.5, 0.5], ["Mg", "4i", 0, 0.5, 0.302], ["Sn", "2h", 0.5, 0.5, 0.1435]], "relaxed_in": "r²SCAN", "starting_structure": "a calculated one from the Alexandria database"}, "ground_state": {"method": "r²SCAN", "program": "dft", "energy_above_hull_meV_per_atom": 28, "magnetic_order": "none"}, "notes_on_the_results": {"notes": ["By Löwdin's projections, Sn's valence shell holds 1.59 s and 3.70 p electrons, of which the p orbital along the axis of Vzz holds 1.06 electrons, and the two across it 1.32 each on average. These counts move charge from anions to cations, so they compare only between sites with like neighbours, and to about 0.03 electron. In our tests such counts followed large changes of a gradient, but not always those of about 10%. In a few test crystals an s electron was worth about +3.6 mm/s of shift, and a p electron −0.4."]}, "run_times": {"this_property": ["r²SCAN single point with electric field gradients (9 atoms, 1,620 k-points): 9 s on 16 vCPUs (AMD EPYC).", "r²SCAN single point with electric field gradients (9 atoms, 768 k-points): 22 s on 4 vCPUs (AMD EPYC).", "r²SCAN single point (9 atoms, 384 k-points): 20 s on 4 vCPUs (AMD EPYC).", "Together these used 5.2 vCPU-minutes."]}}